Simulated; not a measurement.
{"series": "Core levels of the products of the adsorption of GeH4 on bare silicides and aluminides", "what_changes": "the compound", "about": "These values are gathered from the members' own records, and the series may have further members that aren't given here. A pair of members is compared in the methods that have both. The methods disagree on it if two put it in opposite orders, each by more than any stated margin, and it's otherwise too close to tell if one is within that margin. Signs are counted likewise. A percentage is null where the mean size is within the margin. Agreement between methods doesn't show that they're right.", "quantities": [{"quantity": "Ge 3d5/2 binding energy from the Fermi level, in eV", "methods_and_checks": ["Plane-wave PAW DFT in VASP 6.6.1, as the difference of total energies with and without a core hole, corrected on a surface for the hole's periodic images. Each functional takes the same structure, which r²SCAN+rVV10 in our DFT code relaxed, mostly from a learned potential's proposal. Each element's binding energies are tied to one measured line, so the functionals' agreement on their size shows little, and it's their changes between members that test them. The runs have a frozen core, and on our test molecules r²SCAN's 2p shifts of Al, Si, P and S were on average 6 to 7% larger than all-electron PySCF's, by up to 0.6 eV, and some metals' were off by as large a share or more. A small shift whose initial- and final-state parts nearly cancel can be off by a larger one. A member with unlike atoms of an element gives the sort that its note names. Unless the quantity names an element, that atom can be of another element from one member to the next, as the one that binds comes first. Outside metals each face has its own zero, its vacuum level, so a change of binding energy between faces includes that of their potentials, and spectra wouldn't show it as it stands. Members can differ in their site and coverage, and their own records have the known errors."], "members": [{"member": "bare C54-TiSi₂(001)", "note": "3d5/2 of Ge in GeH3, bonded to 3 H, and to Si and Ti of the surface; its sort is unchecked against measurements", "r²SCAN": 29.77, "RPBE": 29.82, "PBEsol": 29.78}, {"member": "bare CoSi₂(111), ending in a Si–Co–Si trilayer", "note": "3d5/2 of Ge in GeH2, bonded to 2 H, and to Co and Si of the surface; its sort is unchecked against measurements", "r²SCAN": 29.6, "RPBE": 29.68, "PBEsol": 29.64}, {"member": "bare NiSi(010), in the setting Pnma, whose b is the shortest axis", "note": "3d5/2 of Ge in GeH3, bonded to 3 H, and to Si and 2 Ni of the surface; its sort is unchecked against measurements", "r²SCAN": 29.78, "RPBE": 29.84, "PBEsol": 29.81}, {"member": "bare NiAl(110)", "note": "3d5/2 of Ge in GeH3, bonded to 3 H, and to 2 Ni of the surface; its sort is unchecked against measurements", "r²SCAN": 29.46, "RPBE": 29.56, "PBEsol": 29.53}, {"member": "bare RuAl(110)", "note": "3d5/2 of Ge in GeH2, bonded to 2 H, and to 2 Ru of the surface; its sort is unchecked against measurements", "r²SCAN": 28.47, "RPBE": 28.63, "PBEsol": 28.61}], "agreement": {"margin": 0.1, "all methods": {"on_each_member's_sign": {"agree": 5, "disagree": 0}, "on_each_pair's_order": {"agree": 9, "disagree": 0, "too_close_to_tell": 1}}, "RPBE against r²SCAN": {"on_each_member's_sign": {"agree": 5, "disagree": 0}, "on_each_pair's_order": {"agree": 9, "disagree": 0, "too_close_to_tell": 1}, "mean_difference": 0.09, "mean_absolute_difference_as_percent_of_the_mean_size": 0.3, "mean_absolute_difference_in_changes_between_members_as_percent_of_their_mean_size": 8.9}, "PBEsol against r²SCAN": {"on_each_member's_sign": {"agree": 5, "disagree": 0}, "on_each_pair's_order": {"agree": 9, "disagree": 0, "too_close_to_tell": 1}, "mean_difference": 0.058, "mean_absolute_difference_as_percent_of_the_mean_size": 0.2, "mean_absolute_difference_in_changes_between_members_as_percent_of_their_mean_size": 10.2}}}, {"quantity": "shift from free GeH4's Ge bonded to 4 H, in eV", "methods_and_checks": ["Plane-wave PAW DFT in VASP 6.6.1, as the difference of total energies with and without a core hole, corrected on a surface for the hole's periodic images. Each functional takes the same structure, which r²SCAN+rVV10 in our DFT code relaxed, mostly from a learned potential's proposal. Each element's binding energies are tied to one measured line, so the functionals' agreement on their size shows little, and it's their changes between members that test them. The runs have a frozen core, and on our test molecules r²SCAN's 2p shifts of Al, Si, P and S were on average 6 to 7% larger than all-electron PySCF's, by up to 0.6 eV, and some metals' were off by as large a share or more. A small shift whose initial- and final-state parts nearly cancel can be off by a larger one. A member with unlike atoms of an element gives the sort that its note names. Unless the quantity names an element, that atom can be of another element from one member to the next, as the one that binds comes first. Outside metals each face has its own zero, its vacuum level, so a change of binding energy between faces includes that of their potentials, and spectra wouldn't show it as it stands. Members can differ in their site and coverage, and their own records have the known errors."], "members": [{"member": "bare C54-TiSi₂(001)", "note": "3d5/2 of Ge in GeH3, bonded to 3 H, and to Si and Ti of the surface; counted from free GeH4's Ge bonded to 4 H; its sort is unchecked against measurements", "r²SCAN": -3.32, "RPBE": -3.37, "PBEsol": -3.23}, {"member": "bare CoSi₂(111), ending in a Si–Co–Si trilayer", "note": "3d5/2 of Ge in GeH2, bonded to 2 H, and to Co and Si of the surface; counted from free GeH4's Ge bonded to 4 H; its sort is unchecked against measurements", "r²SCAN": -1.96, "RPBE": -2.11, "PBEsol": -2.01}, {"member": "bare NiSi(010), in the setting Pnma, whose b is the shortest axis", "note": "3d5/2 of Ge in GeH3, bonded to 3 H, and to Si and 2 Ni of the surface; counted from free GeH4's Ge bonded to 4 H; its sort is unchecked against measurements", "r²SCAN": -2.35, "RPBE": -2.47, "PBEsol": -2.31}, {"member": "bare NiAl(110)", "note": "3d5/2 of Ge in GeH3, bonded to 3 H, and to 2 Ni of the surface; counted from free GeH4's Ge bonded to 4 H; its sort is unchecked against measurements", "r²SCAN": -2.56, "RPBE": -2.68, "PBEsol": -2.5}, {"member": "bare RuAl(110)", "note": "3d5/2 of Ge in GeH2, bonded to 2 H, and to 2 Ru of the surface; counted from free GeH4's Ge bonded to 4 H; its sort is unchecked against measurements", "r²SCAN": -3.63, "RPBE": -3.64, "PBEsol": -3.44}], "agreement": {"margin": 0.1, "all methods": {"on_each_member's_sign": {"agree": 5, "disagree": 0}, "on_each_pair's_order": {"agree": 10, "disagree": 0}}, "RPBE against r²SCAN": {"on_each_member's_sign": {"agree": 5, "disagree": 0}, "on_each_pair's_order": {"agree": 10, "disagree": 0}, "mean_difference": -0.09, "mean_absolute_difference_as_percent_of_the_mean_size": 3.3, "mean_absolute_difference_in_changes_between_members_as_percent_of_their_mean_size": 8.1}, "PBEsol against r²SCAN": {"on_each_member's_sign": {"agree": 5, "disagree": 0}, "on_each_pair's_order": {"agree": 10, "disagree": 0}, "mean_difference": 0.066, "mean_absolute_difference_as_percent_of_the_mean_size": 3.1, "mean_absolute_difference_in_changes_between_members_as_percent_of_their_mean_size": 12.3}}}, {"quantity": "shift from the substrate's own line, of a surface atom that the species has changed, in eV", "methods_and_checks": ["Plane-wave PAW DFT in VASP 6.6.1, as the difference of total energies with and without a core hole, corrected on a surface for the hole's periodic images. Each functional takes the same structure, which r²SCAN+rVV10 in our DFT code relaxed, mostly from a learned potential's proposal. Each element's binding energies are tied to one measured line, so the functionals' agreement on their size shows little, and it's their changes between members that test them. The runs have a frozen core, and on our test molecules r²SCAN's 2p shifts of Al, Si, P and S were on average 6 to 7% larger than all-electron PySCF's, by up to 0.6 eV, and some metals' were off by as large a share or more. A small shift whose initial- and final-state parts nearly cancel can be off by a larger one. A member with unlike atoms of an element gives the sort that its note names. Unless the quantity names an element, that atom can be of another element from one member to the next, as the one that binds comes first. Outside metals each face has its own zero, its vacuum level, so a change of binding energy between faces includes that of their potentials, and spectra wouldn't show it as it stands. Members can differ in their site and coverage, and their own records have the known errors."], "members": [{"member": "bare C54-TiSi₂(001)", "note": "2p3/2 of surface Ti bonded to H and 8 Si, and to Ge of the species; its sort is unchecked against measurements", "r²SCAN": 0.37, "RPBE": 0.34, "PBEsol": 0.34}, {"member": "bare CoSi₂(111), ending in a Si–Co–Si trilayer", "note": "2p3/2 of surface Si bonded to H, 3 Co and 2 Si, and to Ge of the species; its sort is unchecked against measurements", "r²SCAN": 0.02, "RPBE": 0.0, "PBEsol": 0.0}, {"member": "bare NiSi(010), in the setting Pnma, whose b is the shortest axis", "note": "2p3/2 of surface Ni bonded to H and 5 Si, and to Ge of the species; its sort is unchecked against measurements", "r²SCAN": -0.62, "RPBE": -0.58, "PBEsol": -0.56}, {"member": "bare NiAl(110)", "note": "2p3/2 of surface Ni bonded to H, 6 Al and 4 Ni, and to Ge of the species; its sort is unchecked against measurements", "r²SCAN": 0.15, "RPBE": 0.13, "PBEsol": 0.13}, {"member": "bare RuAl(110)", "note": "3d5/2 of surface Ru bonded to H, 6 Al and 4 Ru, and to Ge of the species; its sort is unchecked against measurements", "r²SCAN": 0.23, "RPBE": 0.21, "PBEsol": 0.19}], "agreement": {"margin": 0.1, "all methods": {"on_each_member's_sign": {"agree": 4, "disagree": 0, "too_close_to_tell": 1}, "on_each_pair's_order": {"agree": 9, "disagree": 0, "too_close_to_tell": 1}}, "RPBE against r²SCAN": {"on_each_member's_sign": {"agree": 4, "disagree": 0, "too_close_to_tell": 1}, "on_each_pair's_order": {"agree": 9, "disagree": 0, "too_close_to_tell": 1}, "mean_difference": -0.01, "mean_absolute_difference_as_percent_of_the_mean_size": 9.4, "mean_absolute_difference_in_changes_between_members_as_percent_of_their_mean_size": 6.4}, "PBEsol against r²SCAN": {"on_each_member's_sign": {"agree": 4, "disagree": 0, "too_close_to_tell": 1}, "on_each_pair's_order": {"agree": 9, "disagree": 0, "too_close_to_tell": 1}, "mean_difference": -0.01, "mean_absolute_difference_as_percent_of_the_mean_size": 12.2, "mean_absolute_difference_in_changes_between_members_as_percent_of_their_mean_size": 9.6}}}]}